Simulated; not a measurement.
{"formula": "BaCa(CO3)2", "space_group": "P2_1/m", "property": "point defect", "of": {"defect": "O vacancy", "site": ["O", "4f", 0.3475, 0.5394, 0.1064]}, "method": {"name": "r²SCAN supercell at one k-point, searched from several starting structures in PBEsol, corrected for its size, and set against HSE06's band edges", "program": "VASP 6.6.1, with our DFT code for the band edges and the permittivity, and pydefect 0.10.1 for the correction", "known_error": "Seven anion vacancies' levels were 0.6 eV from measured ones on average; formation energies were 0.5 eV off for Schottky and Frenkel pairs, nearly all in halides, and a like calculation of neutral oxygen vacancies was 0.8 eV off."}, "notes": ["The remaining notes are on the crystal's structure and ground state.", "The gap in r²SCAN is typically 20 to 30% too narrow, by our tests."], "caution": "Some of these results are doubtful; see the notes after them.", "values": {"host_band_gap_eV": 6.72, "stable_charges": [2, 1, 0, -1, -2], "transition_levels": [{"charges": "+2/+1", "above_valence_band_eV": 2.34, "below_conduction_band_eV": 4.38}, {"charges": "+1/0", "above_valence_band_eV": 2.35, "below_conduction_band_eV": 4.37}, {"charges": "0/-1", "above_valence_band_eV": 5.41, "below_conduction_band_eV": 1.31}, {"charges": "-1/-2", "above_valence_band_eV": 6.18, "below_conduction_band_eV": 0.54}], "formation_energy_with_fermi_level_at_valence_band_top_eV": {"+2": -2.67, "+1": -0.32, "0": 2.03, "-1": 7.44, "-2": 13.62}, "formation_energy_with_fermi_level_in_mid_gap_eV": 2.03, "growth_for_these_energies": {"favours_the_defect": "most", "chemical_potentials_from_elements_at_0_K_eV": {"O": -2.88}, "in_equilibrium_with": ["elemental C", "solid BaCO₃ from the Materials Project", "solid CaO from the Materials Project"]}, "opposite_growth": {"chemical_potentials_from_elements_at_0_K_eV": {"O": -1.1}, "in_equilibrium_with": ["O₂ gas at 1000 K and 1 bar"], "adds_to_formation_energy_eV": 1.78}, "unpaired_electrons": {"+2": 0, "+1": 1, "0": 0, "-1": 1, "-2": 0}, "capture_of_a_carrier": {"charge_before": 1, "captures": "electron", "zero_phonon_line_eV": 4.37, "relaxation_energy_eV": 1.82, "mean_phonon_energy_meV": 104, "huang_rhys_factor": null, "classical_barrier_to_nonradiative_capture_eV": 0.89, "emission_peak_if_radiative_eV": 2.55, "emission_width_at_300_K_eV": 1.04}}, "structure": {"cell": {"a": 6.541, "b": 5.249, "c": 8.094, "beta": 106.21}, "sites": [["Ba", "2e", 0.2102, 0.25, 0.3518], ["Ca", "2e", 0.3038, 0.25, 0.8767], ["C", "2e", 0.7478, 0.25, 0.399], ["C", "2e", 0.7531, 0.25, 0.8854], ["O", "2e", 0.64, 0.25, 0.5085], ["O", "2e", 0.9374, 0.25, 0.8638], ["O", "4f", 0.1923, 0.5382, 0.6538], ["O", "4f", 0.3475, 0.5394, 0.1064]], "relaxed_in": "r²SCAN", "starting_structure": "a measured one from the Crystallography Open Database"}, "ground_state": {"method": "r²SCAN", "program": "our DFT code", "energy_above_hull_meV_per_atom": 0, "magnetic_order": "none"}, "notes_on_the_results": {"notes": ["Charges from +2 to −2 were calculated, in a supercell of 80 atoms whose images lie 10.3 Å apart. There, at one mean-value k-point, away from Γ, VASP relaxed twelve defect structures with PBEsol, and then, with r²SCAN, the best at each charge that the defect held. A relaxation stops, often at its first step in the second functional, once it is predicted to gain under 4 meV more in the first or 8 meV in the second, and that gain is counted. One that runs out of steps may have up to 50 meV left. The size correction (after Kumagai and Oba) uses a static permittivity of 7.4 to 9.6 by axis. Of three sites it is on the one that is lowest at a charge of +2, by 0.50 and 0.55 eV in PBEsol. Its other charges were started only there, and on another site its levels may differ. Of the four sites that O has, only three were calculated.", "Aligned by the mean electrostatic potential, HSE06's valence-band top lies 0.87 eV below r²SCAN's, and its conduction-band bottom 0.47 eV above r²SCAN's, whose gap is 5.38 eV with the supercell's settings. Unless it is said below, a deep level stays put while those edges move, so its depth changes by that edge's shift.", "At a charge of +2, one C atom nearby moves 1.2 Å away from the site, and then has 3 O at 1.23 to 1.47 Å. At a charge of +1, with one unpaired electron and 94% of the atoms' spin on one C and two O, its nearest C (at first 1.30 Å away) moves about 0.1 Å inwards. At a charge of 0, its nearest C (at first 1.30 Å away) moves about 0.3 Å inwards. At a charge of −1, with one unpaired electron and 50% of the atoms' spin on one C, its nearest C (at first 1.30 Å away) moves about 0.25 Å inwards. At a charge of −2, its nearest C (at first 1.30 Å away) moves about 0.15 Å inwards.", "At a charge of +1 the defect can capture an electron from the conduction-band bottom, which frees 4.37 eV. The atoms then move, by 3.9 amu^½ Å in mass-weighted distance, and give 1.82 eV to phonons, so the emission peaks at 2.55 eV. Of that relaxation, 0.47 eV is the correction for the cell's size, mostly for the ions' polarisation beyond it. The motion and its forces are only those within the cell. By the forces that set off that motion, the phonons' mean energy is 104 meV, and so the Huang–Rhys factor is 18. That makes the band 1.02 eV wide at half its height in the cold, and 1.04 eV at 300 K. The two states' parabolas cross 0.89 eV up, which is the classical barrier to capture without light. Any error in HSE06's gap passes into these energies. Stiff modes rule the phonons' mean energy, and far softer ones the atoms' motion, so that Huang–Rhys factor can't be trusted. The electron is taken from its band's edge, though by this method it first traps itself in this crystal, by 1.86 eV, which would lower the zero-phonon line by as much. In our tests in GaN, this method's emission peaks were 0.15 to 0.9 eV too low.", "O₂ is taken as no richer than at 1000 K and 1 bar, and all else is at 0 K. With the Fermi level less than 1.33 eV above the valence-band top its energy is below zero, so it would form until it had pushed the Fermi level back.", "By this method, the last electron at a charge of −1 and −2 is bound hardly more deeply, if at all, than one that traps itself in the perfect crystal, which gains 1.86 eV with its self-interaction avoided. So it may belong or pass to the host, and those charges may not be stable. The charge +1 is stable by only 0.01 eV, which is within this method's error, so it may not be stable at all. Only the nearest neighbours are listed, so longer bonds may be left out. HSE06 often makes so wide a gap too narrow, by a few tenths of an eV or, in the widest, by over 2 eV, so levels may lie further from one edge or both than is given, and one just inside the true gap may be missed. The edges' error also passes into the formation energies of charged states, and of those with a shallow or localised carrier."]}, "run_times": {"this_property": ["Our DFT code, r²SCAN single point (20 atoms, 36 k-points): 9 s on 4 vCPUs (AMD EPYC).", "Our DFT code, HSE06 single point with band energies (20 atoms, 24 k-points, bands at 2 k-points): 53 s on 16 vCPUs (AMD EPYC).", "Our DFT code, r²SCAN single point with band energies (20 atoms, 72 k-points, bands at 4 k-points): 15 s on 4 vCPUs (AMD EPYC).", "Our DFT code, r²SCAN DFPT Γ-point phonons, permittivity and Born charges with their ground state (20 atoms, 36 k-points, further k-points of its own for the field's response): 36 s on 16 vCPUs (AMD EPYC).", "pydefect, finite-size charge corrections, 15 runs: 1 to 3 s each on 4 vCPUs (AMD EPYC), summing to 27 s.", "Its runs, timed or not, include those on the perfect crystal, and any on an element, but not those behind its hull of competing phases."]}}